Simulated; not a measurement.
{"formula": "CaFe3Si4O12", "space_group": "C2", "property": "Bader charges", "method": {"name": "r²SCAN+U (U = 2.5 eV on Fe), with Bader's analysis of the density", "program": "our DFT code", "known_error": "In our tests on over 100 crystals, our DFT code's and VASP's mean charges of an element differed by 0.01 e in the median, and by about 0.3 e at most, in perchlorates, where our DFT code's match a calculation with all the electrons."}, "notes": ["Sites are numbered by element in the order of the structure's list, and are given only where an element's atoms differ by 0.05 e or more.", "A Bader charge is not an oxidation state: in a salt it's usually smaller, and in an alloy it also counts how the atoms share the space.", "Our own script averages the atoms' charges, and gives any maximum of the density on a bond between two like atoms of a non-metal or metalloid to those atoms.", "The remaining notes are on the crystal's structure and ground state.", "In our tests on oxides, the gap in r²SCAN with a U missed measured ones by 0.5 eV on average, and was about as often too wide as too narrow.", "r²SCAN+U can choose the wrong magnetic order, or give one to a crystal that really has none."], "values": {"mean_charges_e": {"Ca": 1.63, "Fe": 1.51, "Si": 3.32, "O": -1.62}, "charges_of_unlike_sites_e": {"O1": -1.57, "O2": -1.57, "O3": -1.59, "O4": -1.6, "O5": -1.69, "O6": -1.7}, "mean_basin_volumes_Å3": {"Ca": 11.3, "Fe": 10.0, "Si": 2.8, "O": 14.3}}, "structure": {"cell": {"a": 9.795, "b": 9.069, "c": 5.246, "beta": 106.13}, "sites": [["Ca", "2a", 0, 0.0016, 0], ["Fe", "2a", 0, 0.6129, 0], ["Fe", "2b", 0, 0.4415, 0.5], ["Fe", "2b", 0, 0.7994, 0.5], ["Si", "4c", 0.2042, 0.2898, 1.0015], ["Si", "4c", 0.2087, 0.1099, 0.51], ["O", "4c", 0.1185, 0.4378, 0.8825], ["O", "4c", 0.1195, 0.615, 0.4034], ["O", "4c", 0.1249, 0.7958, 0.9086], ["O", "4c", 0.138, 0.954, 0.4193], ["O", "4c", 0.1473, 0.221, 0.2477], ["O", "4c", 0.1507, 0.1669, 0.7597]], "relaxed_in": "r²SCAN+U (U = 2.5 eV on Fe)", "starting_structure": "a calculated one from the Materials Project"}, "ground_state": {"method": "r²SCAN+U", "program": "our DFT code", "energy_above_hull_meV_per_atom": 7, "magnetic_order": "antiferromagnetic"}, "run_times": {"this_property": ["Our DFT code, r²SCAN+U single point with Bader charges (40 atoms, 84 k-points, spin-polarised): 2.4 min on 16 vCPUs (AMD EPYC)."]}}